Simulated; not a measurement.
{"material": "I4/mmm Mn₃Ga(001) on Pm-3m SmRh(100)", "family": "joints between two conductors", "design": {"substrate": "SmRh", "film": "Mn3Ga", "fit": 1}, "method": "One abrupt interface between two stoichiometric slabs in vacuum, at 0 K, with the film strained to the substrate. Indices are on the axes of each space group's standard setting. Each crystal was relaxed beforehand in r²SCAN+rVV10 in VASP. The learned potential PET-MAD ranked its faces and endings, and with D3 chose the arrangement, and but for magnetic metals and some other magnets set the film's thinning and inner displacements and each slab's far face, which DFT holds as they are. r²SCAN+rVV10 in our DFT code (PAW, 480 eV, dipole correction) relaxed up to 6 Å on each side of the interface, and the same atoms of each slab alone, for up to three pairs of endings. The values are those of the pair with the highest work of separation less the cost of its two cuts, which is the potential's less what the bare slabs gain in DFT.", "check_against_measurements": {"summary": "The works were compared with published values for 30 pairs. The 6 pairs of solid elements, whose values rest on estimated surface energies, were 0.27 J/m² off (root mean square), but the 24 of a metal on a carbide, nitride or boride, mostly measured as liquid drops and then raised by 28% (the median by which the solid metals' calculated surface energies exceed their liquids' measured surface tensions), were 1.3 J/m² too high on average, and their differences hardly beat predicting none (1.15 against 1.26 J/m²). The work functions of 41 faces, nearly all of elements, were 0.31 eV off, and 0.11 eV too low on average. Works between other compounds, and the distance, are unchecked. About a fifth of the library was added after this comparison: most of its magnets, ordered alloys and semimetals, every crystal of over 24 atoms, and those with Pr, Nd or a noble gas.", "properties": {"work of separation": {"bar": "missed, with an error in a change of 1.18 J/m², against a bar of 0.45 and 1.44 for predicting no change", "least_change_taken_as_resolved": "1.45 J/m²"}, "contact potential": {"bar": "missed, with an error in a change of 0.41 eV, against a bar of 0.30 and 0.82 for predicting no change", "least_change_taken_as_resolved": "0.45 eV"}}}, "known_limit": "Where our DFT code holds a lanthanide's 4f shell in the core, it uses pslibrary's PAW files with an added f projector. That projector was set by agreement with VASP, so a repeat in VASP isn't wholly independent.", "warnings": ["r²SCAN often makes a magnetic metal's moments too large, as it may Mn₃Ga's.", "The 4f electrons of Sm are held in the core, as for a trivalent atom, by pslibrary's PAW files with an added f projector that was set by agreement with VASP.", "Nothing tests how far the two crystals would react in time, or whether this interface could be grown. Other faces, endings or oxygen contents can give very different values."], "caution": "Some of these results are doubtful; see the notes after them.", "substrate": {"formula": "SmRh", "space_group": "Pm-3m", "lattice_lengths_A": [3.468, 3.468, 3.468], "face": "(100)", "cells_in_the_ending": 1, "outer_planes_before_relaxing": "Rh, Sm at 1.7 Å", "on_the_relaxed_bare_face": "each element's outermost atom lies at a depth of 0.0 Å for Rh and 1.2 Å for Sm", "bare_work_function_eV": 4.14}, "film": {"formula": "Mn3Ga", "space_group": "I4/mmm", "lattice_lengths_A": [3.802, 3.802, 7.279], "face": "(001)", "cells_in_the_ending": 1, "outer_planes_before_relaxing": "Mn₂, MnGa at 1.8 Å", "on_the_relaxed_bare_face": "each element's outermost atom lies at a depth of 0.0 Å for Mn and 1.9 Å for Ga", "note": "The lattice lengths are the unstrained crystal's, and the bare levels the strained film's.", "bare_work_function_eV": 4.22}, "fit": "4 cells of Mn₃Ga(001) on 5 of SmRh(100), with [010] along [012], in 60.1 Å² and 104 atoms; the film is strained by +2.0% and +2.0% in the plane and −2.2% along its normal", "values": {"work_of_separation_J_per_m2": 3.88, "shortest_distance_across_A": 2.37, "contact_potential_eV": 0.09}, "standard_errors": {}, "definitions": {"work_of_separation_J_per_m2": "The energy to part the interface into two relaxed slabs, with the film still strained.", "shortest_distance_across_A": "The shortest distance between an atom of the substrate and one of the film.", "contact_potential_eV": "The film's work function less the substrate's, on the bare faces that join."}, "search": ["the learned potential PET-MAD, with D3's dispersion, relaxed 32 placings of 4 pairs of endings, and has a work of separation of 4.98 J/m² for this one", "SmRh ends, before relaxing and in one cell of its face, in Rh, Sm at 1.7 Å", "Mn₃Ga ends, before relaxing and in one cell of its face, in Mn₂, MnGa at 1.8 Å", "the potential has no spin, and was given Y in place of Sm and V in place of Mn", "in the search, magnetic Mn₃Ga kept its bulk's structure throughout"], "other_endings": ["in the same DFT with Mn₃Ga ending in MnGa, Mn₂ at 1.8 Å, which ranks 0.33 J/m² behind: contact potential +0.16 eV and work of separation 3.56 J/m², with a bare work function of 4.30 eV for Mn₃Ga and Mn–Rh nearest across (its joined cell's furthest atom, of Rh, moved 0.98 Å)"], "bonding": "shortest distance across 2.37 Å (Mn–Rh, the film's atom first); contacts within 1.17 times their covalent radii and 0.7 Å of both atoms' shortest: Mn–Rh 33.3 per nm² at 2.37–3.10 Å", "magnetism": ["bulk Mn₃Ga is ferrimagnetic, with 3.7 µB on Mn (opposed) and 2.9 µB on Mn and 2.0 µB for each formula unit, which came lowest from 10 collinear starts in VASP's r²SCAN before it was relaxed, by 82 meV for each magnetic atom; longer and non-collinear orders weren't tried, and the real crystal's may differ", "in our DFT code's spheres, which differ from VASP's, its magnetic atoms nearest the interface have 3.6 to 3.9 µB on Mn, against 4.0 µB on Mn at the bare face; inside the slab they have 3.0 to 3.6 µB on Mn", "with spins started as in the bulk, the joined cell has 41.3 µB, and its parts 40.5"], "moments_of_the_structures_atoms_bohr_magnetons": [0.08, 0.04, 0.0, 0.08, 0.01, -0.03, -0.02, 0.4, 0.08, 0.04, 0.0, 0.08, 0.0, -0.03, 0.01, 0.4, 0.08, 0.04, 0.0, 0.09, 0.01, -0.01, -0.02, 0.4, 0.08, 0.04, 0.0, 0.08, 0.0, -0.04, -0.01, 0.36, 0.07, 0.04, 0.0, 0.08, 0.0, -0.05, 0.0, 0.4, -4.01, 0.06, 2.82, 2.82, -3.64, -0.09, 2.98, 2.98, -3.63, -0.09, 2.69, 2.66, -3.68, -0.09, 3.89, 3.67, -4.01, 0.06, 2.83, 2.82, -3.64, -0.09, 2.98, 2.98, -3.64, -0.09, 2.73, 2.7, -3.65, -0.1, 3.74, 3.56, -4.01, 0.06, 2.83, 2.82, -3.64, -0.09, 2.98, 2.98, -3.63, -0.09, 2.72, 2.7, -3.57, -0.09, 3.67, 3.68, -4.01, 0.05, 2.82, 2.83, -3.64, -0.09, 2.98, 2.98, -3.63, -0.09, 2.69, 2.74, -3.66, -0.09, 3.61, 3.73], "structure": {"cell_A": [[3.468, 6.936, 0.0], [-6.936, 3.468, 0.0], [0.0, 0.0, 40.32]], "symbols": "Sm Rh Sm Rh Sm Rh Sm Rh Sm Rh Sm Rh Sm Rh Sm Rh Sm Rh Sm Rh Sm Rh Sm Rh Sm Rh Sm Rh Sm Rh Sm Rh Sm Rh Sm Rh Sm Rh Sm Rh Mn Ga Mn Mn Mn Ga Mn Mn Mn Ga Mn Mn Mn Ga Mn Mn Mn Ga Mn Mn Mn Ga Mn Mn Mn Ga Mn Mn Mn Ga Mn Mn Mn Ga Mn Mn Mn Ga Mn Mn Mn Ga Mn Mn Mn Ga Mn Mn Mn Ga Mn Mn Mn Ga Mn Mn Mn Ga Mn Mn Mn Ga Mn Mn", "substrate_atoms": 40, "positions_from_the_learned_potential_A": [[-3.47, 3.47, 7.25], [-1.74, 5.2, 8.77], [-3.46, 3.47, 10.55], [-1.73, 5.2, 12.17], [-3.47, 3.47, 13.91], [-1.7, 5.04, 15.57], [-3.53, 3.63, 17.51], [-1.29, 5.08, 18.94], [-3.47, 6.94, 7.25], [-1.74, 8.67, 8.77], [-3.46, 6.94, 10.55], [-1.73, 8.67, 12.17], [-3.47, 6.94, 13.91], [-1.71, 8.8, 15.58], [-3.41, 6.97, 16.88], [-1.89, 7.97, 18.88], [-6.93, 3.47, 7.25], [-5.2, 5.2, 8.77], [-6.93, 3.47, 10.55], [-5.2, 5.2, 12.17], [0.0, 0.0, 13.91], [-5.25, 5.15, 15.56], [-6.9, 3.46, 17.49], [-4.59, 6.45, 19.1], [0.0, 3.47, 7.25], [1.73, 5.2, 8.77], [0.0, 3.47, 10.55], [1.73, 5.2, 12.17], [0.0, 3.47, 13.91], [1.73, 5.25, 15.54], [0.03, 3.31, 17.36], [1.59, 5.61, 18.87], [0.0, 6.94, 7.25], [-1.74, 1.73, 8.77], [0.0, 6.94, 10.55], [-1.73, 1.73, 12.17], [0.0, 6.94, 13.91], [-1.75, 1.75, 15.65], [-0.05, 6.89, 17.03], [-2.45, 1.56, 18.96], [-1.92, 7.55, 33.07], [-2.79, 1.48, 33.07], [-4.53, 2.35, 31.29], [-0.19, 6.69, 31.29], [-2.79, 1.48, 29.51], [-1.92, 7.55, 29.51], [-0.19, 6.69, 27.73], [-4.53, 2.35, 27.73], [-1.92, 7.55, 25.94], [-2.79, 1.48, 25.94], [-4.53, 2.35, 24.16], [-0.19, 6.69, 24.16], [-2.79, 1.48, 22.38], [-1.92, 7.55, 22.38], [-0.19, 6.69, 20.6], [-4.53, 2.35, 20.6], [-3.66, 4.08, 33.07], [-1.06, 4.95, 33.07], [-2.79, 5.82, 31.29], [-1.92, 3.22, 31.29], [-1.06, 4.95, 29.51], [-3.66, 4.08, 29.51], [-1.92, 3.22, 27.73], [-2.79, 5.82, 27.73], [-3.66, 4.08, 25.94], [-1.06, 4.95, 25.94], [-2.79, 5.82, 24.16], [-1.92, 3.22, 24.16], [-1.06, 4.95, 22.38], [-3.66, 4.08, 22.38], [-1.92, 3.22, 20.6], [-2.79, 5.82, 20.6], [1.54, 5.82, 33.07], [-6.26, 3.22, 33.07], [-1.06, 0.62, 31.29], [-3.66, 8.42, 31.29], [-6.26, 3.22, 29.51], [1.54, 5.82, 29.51], [-3.66, 8.42, 27.73], [-1.06, 0.62, 27.73], [1.54, 5.82, 25.94], [-6.26, 3.22, 25.94], [-1.06, 0.62, 24.16], [-3.66, 8.42, 24.16], [-6.26, 3.22, 22.38], [1.54, 5.82, 22.38], [-3.66, 8.42, 20.6], [-1.06, 0.62, 20.6], [-0.19, 2.35, 33.07], [-4.53, 6.69, 33.07], [0.68, 4.08, 31.29], [-5.39, 4.95, 31.29], [-4.53, 6.69, 29.51], [-0.19, 2.35, 29.51], [-5.39, 4.95, 27.73], [0.68, 4.08, 27.73], [-0.19, 2.35, 25.94], [-4.53, 6.69, 25.94], [0.68, 4.08, 24.16], [-5.39, 4.95, 24.16], [-4.53, 6.69, 22.38], [-0.19, 2.35, 22.38], [-5.39, 4.95, 20.6], [0.68, 4.08, 20.6]], "relaxed_positions_A": [[-3.47, 3.47, 7.25], [-1.74, 5.2, 8.77], [-3.46, 3.47, 10.55], [-1.73, 5.2, 12.17], [-3.47, 3.47, 13.91], [-1.71, 5.03, 15.59], [-3.6, 3.61, 17.58], [-1.54, 5.15, 18.79], [-3.47, 6.94, 7.25], [-1.74, 8.67, 8.77], [-3.46, 6.94, 10.55], [-1.73, 8.67, 12.17], [-3.47, 6.94, 13.91], [-1.7, 8.82, 15.59], [-3.46, 7.0, 16.94], [-1.89, 8.08, 18.84], [-6.93, 3.47, 7.25], [-5.2, 5.2, 8.77], [-6.93, 3.47, 10.55], [-5.2, 5.2, 12.17], [0.0, 0.0, 13.91], [-5.29, 5.13, 15.58], [-6.89, 3.49, 17.57], [-4.53, 6.29, 19.12], [0.0, 3.47, 7.25], [1.73, 5.2, 8.77], [0.0, 3.47, 10.55], [1.73, 5.2, 12.17], [0.0, 3.47, 13.91], [1.7, 5.27, 15.56], [0.01, 3.32, 17.49], [1.64, 5.5, 18.82], [0.0, 6.94, 7.25], [-1.74, 1.73, 8.77], [0.0, 6.94, 10.55], [-1.73, 1.73, 12.17], [0.0, 6.94, 13.91], [-1.74, 1.76, 15.64], [-0.05, 6.91, 17.1], [-2.22, 1.62, 18.81], [-1.92, 7.55, 33.15], [-2.78, 1.48, 33.15], [-4.52, 2.35, 31.37], [-0.18, 6.69, 31.37], [-2.78, 1.48, 29.59], [-1.92, 7.55, 29.59], [-0.18, 6.69, 27.81], [-4.52, 2.35, 27.81], [-1.92, 7.55, 26.03], [-2.78, 1.48, 26.03], [-4.52, 2.35, 24.28], [-0.18, 6.69, 24.29], [-2.77, 1.47, 22.52], [-1.89, 7.57, 22.57], [-0.19, 6.71, 20.46], [-4.41, 2.39, 20.69], [-3.65, 4.08, 33.15], [-1.05, 4.95, 33.15], [-2.78, 5.82, 31.37], [-1.92, 3.22, 31.37], [-1.05, 4.95, 29.59], [-3.65, 4.08, 29.59], [-1.92, 3.22, 27.81], [-2.78, 5.82, 27.81], [-3.65, 4.08, 26.03], [-1.05, 4.95, 26.03], [-2.78, 5.82, 24.27], [-1.91, 3.22, 24.28], [-1.03, 4.98, 22.53], [-3.64, 4.08, 22.57], [-1.87, 3.29, 20.64], [-2.78, 5.85, 20.82], [1.55, 5.82, 33.15], [-6.25, 3.22, 33.15], [-1.05, 0.62, 31.37], [-3.65, 8.42, 31.37], [-6.25, 3.22, 29.59], [1.55, 5.82, 29.59], [-3.65, 8.42, 27.81], [-1.05, 0.62, 27.81], [1.55, 5.82, 26.03], [-6.25, 3.22, 26.03], [-1.04, 0.61, 24.28], [-3.65, 8.42, 24.28], [-6.26, 3.19, 22.52], [1.54, 5.81, 22.57], [-3.61, 8.44, 20.66], [-1.09, 0.57, 20.72], [-0.18, 2.35, 33.15], [-4.52, 6.69, 33.15], [0.68, 4.08, 31.37], [-5.38, 4.95, 31.37], [-4.52, 6.69, 29.59], [-0.18, 2.35, 29.59], [-5.38, 4.95, 27.81], [0.68, 4.08, 27.81], [-0.18, 2.35, 26.03], [-4.52, 6.69, 26.03], [0.68, 4.08, 24.28], [-5.39, 4.95, 24.27], [-4.54, 6.69, 22.52], [-0.2, 2.36, 22.55], [-5.47, 4.86, 20.76], [0.66, 4.09, 20.67]], "largest_force_eV_per_A": 0.131}, "notes_on_the_results": {"warnings": ["The joined cell has rearranged, moving an atom of Rh in SmRh by 1.3 Å, and another search could end elsewhere.", "Relaxation hadn't settled in the joined cell (0.13 eV/Å)."]}, "run_times": ["structure search with the learned potential PET-MAD and D3 (104 atoms): 214 s on 16 vCPUs (AMD EPYC).", "r²SCAN+rVV10 relaxation of a slab in our DFT code, 3 runs (104 atoms): 3,995 to 12,767 s each on 16 vCPUs (Intel Xeon).", "r²SCAN+rVV10 relaxation of a slab in our DFT code, 3 runs (64 to 104 atoms): 357 to 4,529 s each on 16 vCPUs (Intel Xeon).", "r²SCAN+rVV10 single point of a slab in our DFT code (104 atoms): 1,767 s on 60 vCPUs (Intel Xeon).", "r²SCAN+rVV10 relaxation of a slab in our DFT code, 2 runs (40 to 64 atoms): 29 to 117 s each on 16 vCPUs (AMD EPYC, Intel Xeon).", "r²SCAN+rVV10 single point of a slab in our DFT code, 3 runs (40 to 64 atoms): 24 to 270 s each on 16 vCPUs (AMD EPYC, Intel Xeon).", "r²SCAN+rVV10 single point of a slab in our DFT code (104 atoms): 571 s on 60 vCPUs (AMD EPYC)."]}